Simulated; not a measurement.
{"formula": "Ag2MgSnTe4", "space_group": "I-4", "property": "electric field gradients and quadrupole couplings", "method": {"name": "r²SCAN+rVV10", "program": "dft", "known_error": "In our tests on 74 crystals, 83 quadrupole couplings of various elements lay typically 10% from the measured ones, and within 25% four times in five, though small ones can be far off."}, "notes": ["The gradients are for atoms at rest. Vzz is the tensor's principal value of largest size. A coupling is the size of eQVzz/h, for the isotope's tabulated quadrupole moment Q (Stone, IAEA, INDC(NDS)-0833, 2021). A site's number counts its element's sites in the structure's order.", "Spin–orbit coupling is left out, which can move the gradients at and beside Sn and Te. In our tests it moved some heavy elements' by next to nothing, and Bi's in Bi₂Se₃ by over half.", "The remaining notes are on the crystal's structure and ground state.", "r²SCAN+rVV10 puts Cu's and Ag's filled d levels too high, so such a compound's gap is typically 0.6 to 1.1 eV too narrow, and can close.", "With spin–orbit coupling a gap in r²SCAN+rVV10 is usually too narrow, so it needn't be nearer the real one than the gap without."], "values": {"sites": {"Ag1": {"Vzz_1e21_V_per_m2": -0.52, "asymmetry": 0.0}, "Ag2": {"Vzz_1e21_V_per_m2": 2.64, "asymmetry": 0.0}, "Mg": {"Vzz_1e21_V_per_m2": -0.07, "asymmetry": 0.0, "Vzz_axis": "along c", "isotope": "25Mg", "quadrupole_coupling_size_MHz": 0.338, "highest_NQR_line_MHz": 0.101}, "Sn": {"Vzz_1e21_V_per_m2": -0.27, "asymmetry": 0.0}, "Te": {"Vzz_1e21_V_per_m2": 44.2, "asymmetry": 0.08}}}, "structure": {"cell": {"a": 6.453, "c": 12.692}, "sites": [["Ag", "2a", 0, 0, 0], ["Ag", "2c", 0, 0.5, 0.25], ["Mg", "2b", 0, 0, 0.5], ["Sn", "2d", 0, 0.5, 0.75], ["Te", "8g", 0.2482, 0.25, 0.8759]], "relaxed_in": "r²SCAN+rVV10", "starting_structure": "a calculated one from the Alexandria database"}, "ground_state": {"method": "r²SCAN+rVV10", "program": "dft", "energy_above_hull_meV_per_atom": 35, "magnetic_order": "none"}, "run_times": {"this_property": ["r²SCAN+rVV10 single point with electric field gradients (8 atoms, 128 k-points): 35 s on 4 vCPUs (AMD EPYC)."]}}